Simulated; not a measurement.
{"formula": "Hf3Pd2ZnAl3", "space_group": "P-62m", "property": "Bader charges", "method": {"name": "r²SCAN, with Bader's analysis of the density", "program": "our DFT code", "known_error": "In our tests on over 100 crystals, our DFT code's and VASP's mean charges of an element differed by 0.01 e in the median, and by about 0.3 e at most, in perchlorates, where our DFT code's match a calculation with all the electrons."}, "notes": ["A Bader charge is not an oxidation state: in a salt it's usually smaller, and in an alloy it also counts how the atoms share the space.", "Our own script averages the atoms' charges, and gives any maximum of the density on a bond between two like atoms of a non-metal or metalloid to those atoms.", "Electrons between the atoms, as in an electride, count as an atom's unless the density has a maximum there.", "The values leave out spin–orbit coupling."], "caution": "The crystal's structure or ground state is in some doubt; see the notes after the results.", "structure": {"cell": {"a": 6.949, "c": 3.718}, "sites": [["Hf", "3f", 0.4047, 0, 0], ["Pd", "2d", "1/3", "2/3", 0.5], ["Zn", "1a", 0, 0, 0], ["Al", "3g", 0.7493, 0, 0.5]], "relaxed_in": "r²SCAN", "starting_structure": "a calculated one from the Alexandria database"}, "values": {"mean_charges_e": {"Hf": 1.59, "Pd": -2.56, "Zn": -2.47, "Al": 0.94}, "mean_basin_volumes_Å3": {"Hf": 14.8, "Pd": 26.2, "Zn": 24.1, "Al": 11.5}}, "ground_state": {"method": "r²SCAN", "program": "our DFT code", "energy_above_hull_meV_per_atom": 90, "magnetic_order": "none"}, "notes_on_the_results": {"notes": ["The remaining notes are on the crystal's structure and ground state.", "Started from a learned potential's guess instead, DFT relaxes the crystal into another form, with space group P-62m and 17.17 Å³ per atom, which is 8 meV per atom lower, and which the energy above the hull doesn't count."]}, "run_times": {"this_property": ["Our DFT code, r²SCAN single point with Bader charges (9 atoms, 637 k-points): 40 s on 4 vCPUs (Intel Xeon)."]}}